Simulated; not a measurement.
{"formula": "Ba2ZnCl6", "space_group": "P2_1/c", "property": "electric field gradients and quadrupole couplings", "method": {"name": "r²SCAN+rVV10", "program": "dft", "known_error": "In our tests on 74 crystals, 83 quadrupole couplings of various elements lay typically 10% from the measured ones, and within 25% four times in five, though small ones can be far off."}, "notes": ["The gradients are for atoms at rest. Vzz is the tensor's principal value of largest size. A coupling is the size of eQVzz/h, for the isotope's tabulated quadrupole moment Q (Stone, IAEA, INDC(NDS)-0833, 2021). A site's number counts its element's sites in the structure's order.", "The remaining notes are on the crystal's structure and ground state.", "The gap of a halide in r²SCAN+rVV10 is typically 25 to 35% too narrow, by our tests."], "caution": "Some of these results are doubtful; see the notes after them.", "structure": {"cell": {"a": 6.558, "b": 7.78, "c": 11.414, "beta": 123.45}, "sites": [["Ba", "4e", 0.2849, 0.0992, 0.742], ["Zn", "2a", 0, 0, 0], ["Cl", "4e", 0.1663, 0.0147, 0.2466], ["Cl", "4e", 0.2115, 0.71, 0.044], ["Cl", "4e", 0.3546, 0.1656, 0.0402]], "relaxed_in": "r²SCAN+rVV10", "starting_structure": "a calculated one from the Alexandria database"}, "values": {"sites": {"Ba": {"Vzz_1e21_V_per_m2": 3.78, "asymmetry": 0.71, "isotope": "137Ba", "quadrupole_coupling_size_MHz": 21.6, "highest_NQR_line_MHz": 11.7}, "Zn": {"Vzz_1e21_V_per_m2": 3.09, "asymmetry": 0.97, "isotope": "67Zn", "quadrupole_coupling_size_MHz": 9.1, "highest_NQR_line_MHz": 2.42}, "Cl1": {"Vzz_1e21_V_per_m2": 5.89, "asymmetry": 0.39, "Vzz_axis": "towards a neighbouring Zn", "isotope": "35Cl", "quadrupole_coupling_size_MHz": 11.6, "highest_NQR_line_MHz": 5.96}, "Cl2": {"Vzz_1e21_V_per_m2": -5.58, "asymmetry": 0.93, "Vzz_axis": "at 75° to its shortest bond (to Zn)", "isotope": "35Cl", "quadrupole_coupling_size_MHz": 11.0, "highest_NQR_line_MHz": 6.26}, "Cl3": {"Vzz_1e21_V_per_m2": 4.34, "asymmetry": 0.56, "Vzz_axis": "towards a neighbouring Zn", "isotope": "35Cl", "quadrupole_coupling_size_MHz": 8.57, "highest_NQR_line_MHz": 4.5}}}, "ground_state": {"method": "r²SCAN+rVV10", "program": "dft", "energy_above_hull_meV_per_atom": 14, "magnetic_order": "none"}, "notes_on_the_results": {"notes": ["By Löwdin's projections, Cl1's p orbital along the axis of Vzz holds 1.82 electrons, and the two across it 1.86 each on average; Cl2's p orbital along the axis of Vzz holds 1.90 electrons, and the two across it 1.83 each on average; Cl3's p orbital along the axis of Vzz holds 1.83 electrons, and the two across it 1.85 each on average. These counts move charge from anions to cations, so they compare only between sites with like neighbours, and to about 0.03 electron. In our tests an imbalance of under 0.2 electron followed the gradient poorly.", "Where the asymmetry is near 1, Vzz's sign and axis say little."]}, "run_times": {"this_property": ["r²SCAN+rVV10 single point with electric field gradients (18 atoms, 80 k-points): 6 s on 16 vCPUs (AMD EPYC).", "r²SCAN+rVV10 single point (18 atoms, 80 k-points): 20 s on 16 vCPUs (Intel Xeon).", "Together these used 6.9 vCPU-minutes."]}}